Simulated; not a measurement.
{"formula": "CoTa2O6", "space_group": "P4_2/mnm", "property": "effective masses", "method": {"name": "r²SCAN+U without spin–orbit coupling or phonons, as the bare bands' conductivity masses, averaged over each edge's carriers at 300 K", "program": "The DFT code and BoltzTraP2 26.3.1"}, "notes": ["A carrier's mass is the harmonic mean over directions.", "The distance to the next band is the least at one k-point, among the states within 0.1 eV of the edge.", "The masses are averaged over magnetic domains.", "The moments are held in their order, which a real crystal may have lost at 300 K. Another order, even of nearly the same energy, can halve or double a heavy mass.", "These masses can depend strongly on the U, and with the same U two codes differed by a quarter in one of our tests. Real carriers in such a crystal may hop as small polarons, which are left out.", "The remaining notes are on the crystal's structure and ground state.", "In our tests on oxides, the gap in r²SCAN with a U missed measured ones by 0.5 eV on average, and was about as often too wide as too narrow.", "r²SCAN+U can choose the wrong magnetic order, or give one to a crystal that really has none."], "caution": "Some of these results are doubtful; see the notes after them.", "values": {"electron_mass_mₑ": 2.3, "electron_masses_by_direction_mₑ": {"in the ab plane": 5.1, "along c": 1.1}, "electron_density_of_states_mass_mₑ": 4.8, "effective_density_of_conduction_states_at_300_K_per_cm3": 2.6e+20, "distance_to_the_next_conduction_band_of_its_spin_eV": 0.0, "hole_mass_mₑ": 5.7, "hole_masses_by_direction_mₑ": {"in the ab plane": 4.4, "along c": 14}, "hole_density_of_states_mass_mₑ": 6.8, "effective_density_of_valence_states_at_300_K_per_cm3": 4.5e+20, "distance_to_the_next_valence_band_of_its_spin_eV": 0.0}, "structure": {"cell": {"a": 4.749, "c": 9.162}, "sites": [["Co", "2a", 0, 0, 0], ["Ta", "4e", 0, 0, 0.331], ["O", "4f", 0.3113, 0.3113, 0], ["O", "8j", 0.2954, 0.2954, 0.3231]], "relaxed_in": "r²SCAN+U (U = 2.3 eV on Co)", "starting_structure": "a measured one from the Crystallography Open Database"}, "ground_state": {"method": "r²SCAN+U", "program": "dft", "energy_above_hull_meV_per_atom": 0, "magnetic_order": "antiferromagnetic"}, "notes_on_the_results": {"notes": ["The magnetic cell is twice as large as the crystal's primitive cell. That folds the bands, so the next band can be the same one, brought from another wavevector."], "on_the_method": {"known_error": "We have no test on magnets or on bands as narrow as its holes', whose masses depend strongly on the functional and the U, and whose real carriers often hop as small polarons."}}, "run_times": {"this_property": ["r²SCAN+U single point with band energies, 8 runs (36 atoms, 96 k-points, spin-polarised): from 38 s (bands at 1 k-point) to 11 min (bands at 160 k-points) on 16 vCPUs, summing to 43 min.", "BoltzTraP2, band interpolation and Boltzmann transport (36 atoms, 28 bands, 458 irreducible k-points): 8 s on 4 vCPUs (Intel Xeon).", "Together these used 11 vCPU-hours."]}}